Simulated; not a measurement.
{"formula": "Sr17Ta10S42", "space_group": "P1", "property": "spin–orbit splittings at the band edges", "method": {"name": "r²SCAN with spin–orbit coupling", "program": "dft", "known_error": "In our tests on 11 semiconductors with no atom heavier than tellurium, r²SCAN's split-off energies were typically 5% under the measured ones (in Carrier and Wei, arXiv:cond-mat/0403409), while its gaps are usually too narrow, and its spin splittings have had only one test against measurement (Sakano et al., arXiv:1205.3005)."}, "notes": ["The bands, and so the gap, were made self-consistent with spin–orbit coupling, with no atom moved.", "Coordinates of k are in the reciprocal axes of the conventional cell.", "The remaining notes are on the crystal's structure and ground state.", "The gap in r²SCAN+rVV10 is typically 20 to 30% too narrow, by our tests."], "caution": "The crystal's structure or ground state is in some doubt; see the notes after the results.", "structure": {"cell": {"a": 12.15, "b": 12.211, "c": 12.19, "alpha": 96.24, "beta": 96.29, "gamma": 96.3}, "sites": [["Sr", "1a", 0, 0, 0], ["Sr", "1a", -0.0004, 0.1472, 0.3912], ["Sr", "1a", 0.0325, 0.6678, 0.8065], ["Sr", "1a", 0.2208, 0.6324, 0.1474], ["Sr", "1a", 0.2343, 0.7803, 0.5255], ["Sr", "1a", 0.3191, 0.4637, 0.7044], ["Sr", "1a", 0.3218, 0.3352, 0.3377], ["Sr", "1a", 0.3697, 0.0156, 0.1539], ["Sr", "1a", 0.5313, 0.4501, 0.0568], ["Sr", "1a", 0.5344, 0.0983, 0.8388], ["Sr", "1a", 0.5585, 0.966, 0.4731], ["Sr", "1a", 0.6568, 0.8088, 0.0425], ["Sr", "1a", 0.6701, 0.6832, 0.6856], ["Sr", "1a", 0.6832, 0.3239, 0.4737], ["Sr", "1a", 0.8537, 0.7736, 0.372], ["Sr", "1a", 0.8911, 0.4304, 0.1799], ["Sr", "1a", 0.903, 0.3027, 0.821], ["Ta", "1a", 0.1176, 0.8948, 0.2675], ["Ta", "1a", 0.1743, 0.2752, 0.9843], ["Ta", "1a", 0.2958, 0.0833, 0.4698], ["Ta", "1a", 0.3357, 0.773, 0.8271], ["Ta", "1a", 0.4965, 0.6135, 0.3268], ["Ta", "1a", 0.6178, 0.3962, 0.7715], ["Ta", "1a", 0.674, 0.1134, 0.1471], ["Ta", "1a", 0.8082, 0.5849, 0.959], ["Ta", "1a", 0.8375, 0.9521, 0.6503], ["Ta", "1a", 0.9941, 0.4512, 0.4861], ["S", "1a", 0.004, 0.2484, 0.0479], ["S", "1a", 0.071, 0.7131, 0.3112], ["S", "1a", 0.0779, 0.3857, 0.3385], ["S", "1a", 0.1146, 0.9682, 0.4746], ["S", "1a", 0.1212, 0.5705, 0.6052], ["S", "1a", 0.1462, 0.343, 0.8198], ["S", "1a", 0.1608, 0.85, 0.0857], ["S", "1a", 0.1893, 0.856, 0.7645], ["S", "1a", 0.1908, 0.1034, 0.2695], ["S", "1a", 0.2371, 0.1087, 0.9617], ["S", "1a", 0.2425, 0.2475, 0.5417], ["S", "1a", 0.2685, 0.6211, 0.9034], ["S", "1a", 0.2922, 0.4017, 0.1088], ["S", "1a", 0.3257, 0.8906, 0.3434], ["S", "1a", 0.3266, 0.5862, 0.3864], ["S", "1a", 0.3859, 0.0155, 0.6196], ["S", "1a", 0.4166, 0.7078, 0.6775], ["S", "1a", 0.4559, 0.8989, 0.9485], ["S", "1a", 0.4553, 0.3226, 0.8339], ["S", "1a", 0.4622, 0.1613, 0.3938], ["S", "1a", 0.4729, 0.6762, 0.1582], ["S", "1a", 0.5259, 0.1972, 0.0855], ["S", "1a", 0.5401, 0.4566, 0.608], ["S", "1a", 0.556, 0.4433, 0.3027], ["S", "1a", 0.6, 0.59, 0.8854], ["S", "1a", 0.6108, 0.9646, 0.2301], ["S", "1a", 0.6222, 0.7341, 0.4459], ["S", "1a", 0.6652, 0.9299, 0.7092], ["S", "1a", 0.6734, 0.2312, 0.6936], ["S", "1a", 0.733, 0.3788, 0.9629], ["S", "1a", 0.7484, 0.0477, 0.9941], ["S", "1a", 0.7638, 0.624, 0.1426], ["S", "1a", 0.7932, 0.2327, 0.2745], ["S", "1a", 0.8109, 0.5091, 0.7535], ["S", "1a", 0.8088, 0.011, 0.4791], ["S", "1a", 0.8422, 0.5265, 0.4177], ["S", "1a", 0.8482, 0.768, 0.916], ["S", "1a", 0.8972, 0.781, 0.6241], ["S", "1a", 0.9278, 0.3048, 0.5686], ["S", "1a", 0.9348, 0.9367, 0.2211], ["S", "1a", 0.9611, 0.0691, 0.7696], ["S", "1a", 0.9914, 0.5457, 1.0024]], "relaxed_in": "r²SCAN+rVV10", "starting_structure": "a calculated one from the Materials Project"}, "values": {"r²SCAN_gap_without_the_coupling_eV": 2.07, "r²SCAN_gap_with_the_coupling_eV": 2.01, "valence_top_at": "zone-boundary point k = (0.5, 0, −0.5)", "conduction_bottom_at": "near k = (0.25, 0.42, 0.37)", "valence_spin_splitting_meV": 0, "valence_spin_splitting_coefficient_α_eV_Å": "under 0.05", "conduction_spin_splitting_meV": 5, "conduction_spin_splitting_coefficient_α_eV_Å": 0.06}, "ground_state": {"method": "r²SCAN+rVV10", "program": "dft", "energy_above_hull_meV_per_atom": 0, "magnetic_order": "none"}, "notes_on_the_results": {"notes": ["Without the coupling, the conduction edge at the zone-boundary point k = (0, 0.5, −0.5) has three levels within 148 meV. With it, the second pair of levels there lies 74 meV higher than the first, and the third 226 meV higher. The closest fit to one threefold level has a split-off energy of 149 meV, with the reverse of the coupling's sign in p orbitals. That doesn't count as a value, since without the coupling another level lies only 100 meV beyond them, and may be among those pairs.", "Without the coupling, the valence edge isn't a threefold level that lies clear of the other bands, so it gets no split-off energy.", "Spins at the valence edge: the band's two branches lie within 1 meV of each other. Near the zone-boundary point k = (0.5, 0, −0.5) they have no splitting that is linear in k, or one with a coefficient under 0.05 eV Å. The fit gives about 0.041, which is too small to be resolved here.", "Spins at the conduction edge: the band's two branches lie 4.6 meV apart. The edge lies 0.143 Å⁻¹ from the zone-boundary point k = (0, 0.5, −0.5), where time reversal makes them meet, and 1.5 meV lower than the band there. Near that point they part by 2αk, with a linear coefficient α of 0.06 eV Å roughly along [1 2 0], under 0.05 roughly along [3 −1 2], and next to nothing at right angles to both. The edge was found in a direction in which α is under 0.05 eV Å. The spins keep mostly to one axis, roughly along [1 1 2]. Their component along it makes up 91% of their squared length, with each direction of k weighted by its splitting squared. But the spin–orbit field that splits the branches keeps less to one axis than the spins do, since they follow it more fully along some axes than along others. The field's share, which is the largest α² over the sum of α² along α's three principal axes, is 78%, and counts as the overall share. Rashba's pattern makes up 61% of the spins' squared length, with the same weights.", "The remaining notes are on the crystal's structure and ground state.", "Learned potentials relaxed some other structures of this formula and put them higher, and DFT didn't calculate them, so one may still be lower."]}, "run_times": {"this_property": ["r²SCAN single point, 2 runs (69 atoms): 47 s (3×3×3 k-mesh) and 58 s (8 k-points) on 16 vCPUs.", "r²SCAN single point with band energies, 3 runs (69 atoms, 8 k-points): from 77 s (bands at 30 k-points) to 4.3 min (bands at 57 k-points) on 16 vCPUs, summing to 7.8 min.", "r²SCAN+SOC single point with band energies (69 atoms, 8 k-points, with a search for the band edges over many further k-points): 17 min on 16 vCPUs (AMD EPYC).", "Together these used 7.1 vCPU-hours."]}}